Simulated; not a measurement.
{"formula": "Ba2PdCuAl6", "space_group": "R-3m", "property": "optical response and colour of a metal", "method": {"name": "r²SCAN", "program": "dft", "known_error": "In our tests on 21 metals, its reflectance near 633 nm missed the measured one by 4 percentage points in the median, but by 19 to 28 in copper, TiN and AuAl₂, and in an earlier test by 38 in VN."}, "notes": ["The spectrum is that of independent particles, without local fields or spin–orbit coupling. The free electrons' damping isn't calculated, but taken as 0.1 eV. The transitions between bands are smeared by 0.1 eV, and their lifetimes, which would smooth peaks and dips, are left out.", "A reflectance is a flat surface's at normal incidence, and the colour is that of its mirror reflection in daylight. They and ε are means over polarisations. The film is free-standing and has that mean ε, and the sunlight is AM1.5G. The sphere is far smaller than the wavelength, and a value for a range is a mean over photon energy. The dip is the lowest clear local minimum from 390 to 750 nm, and its place is only rough.", "The lowest plasmon is taken as the first energy at which ε₁ rises through zero with an ε₂ under 2, or under 5 if that zero is sharp. The strongest peak of energy loss can lie far higher. Over 8 eV ε₁ often grazes zero, so the plasmon can be many eV wide, and another zero could have counted. Its energy hasn't been tested against measurement."], "values": {"unscreened_plasma_energy_of_free_electrons_eV": 3.16, "least_unscreened_plasma_energy_over_polarisations_eV": 3.08, "polarisation_of_plasmon_and_onset": "none, as they are those of the mean ε", "lowest_plasmon_eV": 11.61, "interband_onset_eV": null, "reflectance_percent": {"450 nm": 57, "550 nm": 58, "633 nm": 54, "650 nm": 54}, "permittivity_at_633_nm": {"ε1": 4.0, "ε2": 23}, "dip_in_reflectance": {"wavelength_nm": 650, "reflectance_percent": 54}, "interband_ε2": {"0.5 eV": 30, "0.75 eV": 30, "1 eV": 34, "1.25 eV": 35, "1.5 eV": 26, "2 eV": 24, "3 eV": 15, "5 eV": 4.2}, "colour_CIELAB": {"L*": 80, "a*": -2, "b*": 0, "C*": 2}, "sunlight_absorbed_by_an_opaque_piece_percent": 42, "daylight_through_a_10_nm_film_percent": 18, "width_of_hyperbolic_range_eV": 0.0, "absorption_of_a_small_sphere_in_water_um2_per_um3": {"400 to 700 nm": 14, "700 to 1350 nm": 4.6}, "mean_interband_ε2_from_800_to_2500_nm": 31}, "structure": {"cell": {"a": 6.631, "c": 17.929}, "sites": [["Ba", "6c", 0, 0, 0.2023], ["Pd", "3a", 0, 0, 0], ["Cu", "3b", 0, 0, 0.5], ["Al", "18h", 0.1314, 0.8686, 0.6179]], "relaxed_in": "r²SCAN", "starting_structure": "a calculated one from the Alexandria database"}, "ground_state": {"method": "r²SCAN", "program": "dft", "energy_above_hull_meV_per_atom": 63, "magnetic_order": "none"}, "notes_on_the_results": {"notes": ["The free electrons' plasma energy is 3.16 eV (3.1 across c and 3.3 along c). The mean ε₁ first rises through zero at 0.55 eV, but with an ε₂ of 35 that is too damped to count as a plasmon. The lowest zero that is sharp, or has little loss, is the plasmon at 11.61 eV.", "Up to 8 eV, the mean ε₂ of the transitions between bands has a local peak of 37 at 1.1 eV. It is already over 1 at 0.3 eV, the lowest energy that is looked at, so no onset is given. A clear window, in which it stays under 1 just above the plasmon, is looked for only where the plasmon lies under 5 eV.", "At 633 nm, by axis, ε is 6.5 + 26i across c and −1.1 + 17i along c. Depending on the polarisation, it reflects 55% across c and 52% along c, a contrast of 3 points.", "The absorption of a small sphere of it in water has no strong, clear peak between 0.5 and 5 eV, but rises to 125 μm² per μm³ by 5 eV. The sphere's plasmon needs ε₁ near −3.5 and a small ε₂.", "From 1.15 eV to 2.21 eV, ε₁ is negative for one polarisation and positive for another. But to count as hyperbolic it has to be larger in size than ε₂ in both, and no such range is 0.05 eV wide. Within that stretch it comes nearest at 1.27 eV, where ε is 8.6 + 33i across c and −9.4 + 37i along c."]}, "run_times": {"this_property": ["r²SCAN single point with independent-particle optics (10 atoms, 320 k-points, 118 bands, k·p interpolation between the k-points): 84 s on 4 vCPUs (AMD EPYC)."]}}